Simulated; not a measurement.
{"formula": "CsWO2F3", "space_group": "Imma", "property": "band gap under pressure", "method": {"name": "r²SCAN, from cells of slightly less and more volume with the shape and atoms relaxed, at 0 K", "program": "dft", "known_error": "In our tests of r²SCAN on nine mostly stiff crystals without moments, the gap's dE/d ln V was on average 1.0 eV from the measured one and its dE/dP 7 meV per GPa, though a soft crystal's error per GPa can be many times that."}, "notes": ["The slopes leave out spin–orbit coupling, which can change them.", "The remaining notes are on the crystal's structure and ground state.", "In a wide-gap oxide of Ti, V, Nb, Ta, Mo or W, the gap in r²SCAN is typically 0 to 15% below the measured edge of absorption, by our tests.", "With spin–orbit coupling a gap in r²SCAN is usually too narrow, so it needn't be nearer the real one than the gap without."], "caution": "Some of these results are doubtful; see the notes after them.", "values": {"gap_slope_with_pressure_meV_per_GPa": 20.6, "gap_slope_with_log_volume_eV": -0.45, "least_direct_gap_slope_with_log_volume_eV": -0.51, "hydrostatic_bulk_modulus_GPa": 21.9}, "structure": {"cell": {"a": 5.642, "b": 6.387, "c": 14.409}, "sites": [["Cs", "4e", 0, 0.25, 0.6235], ["W", "4e", 0, 0.25, 0.1365], ["O", "8i", 0.2364, 0.25, 0.0615], ["F", "4c", 0.25, 0.25, 0.25], ["F", "8h", 0, 0.0389, 0.8314]], "relaxed_in": "r²SCAN", "starting_structure": "a calculated one from the Open Quantum Materials Database"}, "ground_state": {"method": "r²SCAN", "program": "dft", "energy_above_hull_meV_per_atom": 4, "band_gap_eV": 4.58, "band_gap_with_spin_orbit_eV": 4.43, "magnetic_order": "none"}, "notes_on_the_results": {"notes": ["With 2% less and more volume (steps of 0.02 in ln V), and the shape and atoms relaxed, the pressure changes by +0.47 and −0.40 GPa, which is a bulk modulus of 21.9 GPa. Each 1% of volume changes a by 0.14%, b by 0.39% and c by 0.47%.", "The r²SCAN gap changes by +9 meV when squeezed and by −9 meV when stretched, so dE/d ln V is −0.45 eV and dE/dP is 20.6 meV per GPa.", "The least direct gap changes by +10 meV when squeezed and by −11 meV when stretched, so its dE/d ln V is −0.51 eV and its dE/dP is 23.2 meV per GPa.", "A slope of under 1 eV in the volume is within the method's error, so even its sign is unsure."]}, "run_times": {"this_property": ["r²SCAN relaxation in a fixed cell, 8 runs (14 atoms, 147 k-points): from 5 s (3 steps) to 20 s (6 steps) on 16 vCPUs, summing to 1.9 min.", "r²SCAN single point with band energies, 3 runs (14 atoms, 32 k-points, bands at 48 k-points): 21 to 23 s each on 4 vCPUs (Intel Xeon), summing to 66 s.", "Together these used 34 vCPU-minutes."]}}